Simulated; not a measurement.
{"formula": "La2OSeF2", "space_group": "R-3m", "property": "point defect", "of": {"defect": "Zr on La's site", "site": ["La", "6c", 0, 0, 0.1332]}, "method": {"name": "r²SCAN supercell at one k-point, searched from several starting structures in PBEsol, relaxed in VASP, given its energies by single points in our DFT code, corrected for its size, and set against HSE06's band edges", "program": "VASP 6.6.1 for the supercells' structures, with our DFT code for their energies, our DFT code for the band edges and the permittivity, and pydefect 0.10.1 for the correction", "known_error": "Twenty donors' levels were 0.15 eV from measured ones on average, but the seven deeper than 0.1 eV were 0.4 off and the worst 1.4; formation energies were 0.5 eV off for Schottky and Frenkel pairs, nearly all in halides, and a like calculation of neutral oxygen vacancies was 0.8 eV off. All those tests but the oxygen vacancies' had VASP's energies for the supercells, and not our DFT code's. The cells weren't relaxed again in our DFT code, which would usually change the energies only slightly."}, "notes": ["The remaining notes are on the crystal's structure and ground state.", "The gap in r²SCAN is typically 20 to 30% too narrow, by our tests."], "caution": "Some of these results are doubtful; see the notes after them.", "values": {"host_band_gap_eV": 3.76, "stable_charges": [1, -1], "further_charges_may_be_stable": true, "transition_levels": [{"charges": "+1/-1", "above_valence_band_eV": 3.21, "below_conduction_band_eV": 0.55}], "formation_energy_with_fermi_level_at_valence_band_top_eV": {"+2": -1.73, "+1": -1.94, "-1": 4.47}, "formation_energy_with_fermi_level_in_mid_gap_eV": -0.06, "growth_for_these_energies": {"favours_the_defect": "most", "chemical_potentials_from_elements_at_0_K_eV": {"Zr": -0.4, "La": -1.62}, "in_equilibrium_with": ["solid La₂SeF₄ (structure by analogy)", "solid La₂O₂Se from the Materials Project", "solid ZrO (structure by analogy)", "solid ZrO₂ from the Materials Project", "solid LaSeF from the Materials Project"]}}, "structure": {"cell": {"a": 4.154, "c": 44.643}, "sites": [["La", "6c", 0, 0, 0.1332], ["La", "6c", 0, 0, 0.2934], ["O", "6c", 0, 0, 0.1862], ["Se", "6c", 0, 0, 0.4207], ["F", "6c", 0, 0, 0.0358], ["F", "6c", 0, 0, 0.348]], "relaxed_in": "r²SCAN", "starting_structure": "a calculated one from the Open Quantum Materials Database"}, "ground_state": {"method": "r²SCAN", "program": "our DFT code", "energy_above_hull_meV_per_atom": 16, "magnetic_order": "none"}, "notes_on_the_results": {"notes": ["Charges from +2 to −1 were calculated, in a supercell of 84 atoms whose images lie 11.0 Å apart. There, at one mean-value k-point, away from Γ, VASP relaxed 14 defect structures with PBEsol, and then, with r²SCAN, the best at each charge that the defect held. A relaxation stops, often at its first step in the second functional, once it is predicted to gain under 4 meV more in the first or 8 meV in the second, and that gain is counted. One that runs out of steps may have up to 50 meV left. The size correction (after Kumagai and Oba) uses a static permittivity of 15.7 to 15.9 by axis. Of two sites it is on the one that is lowest at a charge of +1, by 1.71 eV in PBEsol. Its other charges were started only there, and on another site its levels may differ.", "Aligned by the mean electrostatic potential, HSE06's valence-band top lies 0.31 eV below r²SCAN's, and its conduction-band bottom 0.37 eV above r²SCAN's, whose gap is 3.08 eV with the supercell's settings. Unless it is said below, a deep level stays put while those edges move, so its depth changes by that edge's shift.", "The formation energies and levels are from single points in our DFT code with r²SCAN, at the same k-point, on the structures that VASP relaxed: the perfect cell's and the defect's at charges of +2, +1, 0 and −1. The elements' energies are our DFT code's too, as the chemical potentials are. The structures, the spins, the orbitals that decide which states count and the trapped electron's binding are VASP's. So are r²SCAN's own gap and band edges above.", "The level (+1/−1) is where those two charges cross, but the charge 0 may be stable between them, since the search for a trapped electron found only one that has at most a quarter of its orbital on any one atom, and whose depth this method can't give. The charge of −1 may not be stable at all, since the state at a charge of 0 may lie lower.", "At a charge of +1, it has 4 O at 2.08 Å and 3 Se at 3.22 Å, where La had 4 O at 2.37 to 2.48 Å and 3 Se at 3.15 Å, and lies 0.3 Å off the site. At a charge of −1, it has 3 O at 2.03 to 2.12 Å and 1 Se at 2.89 Å, where La had 4 O at 2.37 to 2.48 Å and 3 Se at 3.15 Å (of which 1 O is now 3.49 Å away and 2 Se are now 3.47 Å away), and lies 0.6 Å off the site.", "These energies put the crystal 2 meV per atom above its competing phases of other formulas, which is within the functional's error, so it is taken as level with them, which narrows the chemical potentials' range or fixes them.", "Where Zr has a partly filled d or f shell, its levels are less sure, since r²SCAN misplaces such a shell. Much of the conduction-band bottom lies on La, whose 4f levels r²SCAN misplaces, so the defect's levels are less sure than usual.", "These further numbers aren't settled. A state at a charge of 0 isn't counted, since a carrier might trap itself more deeply. If it is counted, then by r²SCAN's own states, at +2, +1, 0 and −1, the metastable (+1/0) lies 0.43 eV below the conduction-band bottom. At a charge of 0 the search for a trapped electron found one that is bound by 0.76 eV, but only 13% of it lies on its leading atom. The distortion that traps the electron costs 0.75 eV, so that its light would peak at 2.25 eV.", "F₂ and O₂ are taken as no richer than at 1000 K and 1 bar, and all else is at 0 K. With the Fermi level less than 1.94 eV above the valence-band top its energy is below zero, so it would form until it had pushed the Fermi level back.", "At a charge of +2, where it isn't stable, the last carriers may be the band's own, which only so small a cell holds near the defect. Each charge's spin was chosen at a k-point that splits degenerate levels, and in PBEsol unless another came close there, so a higher one may be the true one. Only the nearest neighbours are listed, so longer bonds may be left out. HSE06 often makes so wide a gap too narrow, by a few tenths of an eV or, in the widest, by over 2 eV, so levels may lie further from one edge or both than is given, and one just inside the true gap may be missed. The edges' error also passes into the formation energies of charged states, and of those with a shallow or localised carrier.", "The remaining notes are on the crystal's structure and ground state.", "The crystal lies 16 meV per atom above another structure of this formula, one from OQMD in space group P6_3/m."]}, "run_times": {"this_property": ["Our DFT code, r²SCAN single point, 6 runs: from 5 s (12 atoms, 49 k-points) to 1.8 min (84 atoms, 1 k-point, spin-polarised, charged cell) on 4 vCPUs, summing to 6.3 min.", "Our DFT code, HSE06 single point with band energies (12 atoms, 25 k-points, bands at 3 k-points): 45 s on 16 vCPUs (AMD EPYC).", "Our DFT code, r²SCAN single point with band energies (12 atoms, 100 k-points, bands at 4 k-points): 11 s on 4 vCPUs (AMD EPYC).", "Our DFT code, r²SCAN DFPT Γ-point phonons, permittivity and Born charges with their ground state (12 atoms, 49 k-points, further k-points of its own for the field's response): 29 s on 16 vCPUs (AMD EPYC).", "pydefect, finite-size charge corrections, 22 runs: 2 to 8 s each on 4 vCPUs, summing to 64 s.", "Its runs, timed or not, include those on the perfect crystal, and any on an element, but not those behind its hull of competing phases."]}}